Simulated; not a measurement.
{"formula": "CaYAu2", "space_group": "P4/mmm", "property": "electric field gradients and quadrupole couplings", "method": {"name": "r²SCAN", "program": "dft", "known_error": "These runs use's own PAW data, which differ from the ground state's."}, "notes": ["The gradients are for atoms at rest. Vzz is the tensor's principal value of largest size. A coupling is the size of eQVzz/h, for the isotope's tabulated quadrupole moment Q (Stone, IAEA, INDC(NDS)-0833, 2021).", "Spin–orbit coupling is left out, which can move the gradients at and beside Au. In our tests it moved some heavy elements' by next to nothing, and Bi's in Bi₂Se₃ by over half."], "caution": "Some of these results are doubtful; see the notes after them.", "values": {"sites": {"Ca": {"Vzz_1e21_V_per_m2": -0.79, "asymmetry": 0.0, "isotope": "43Ca", "quadrupole_coupling_size_MHz": 0.78, "highest_NQR_line_MHz": 0.167}, "Y": {"Vzz_1e21_V_per_m2": 0.71, "asymmetry": 0.0}, "Au": {"Vzz_1e21_V_per_m2": -2.04, "asymmetry": 0.0, "Vzz_axis": "along c (towards a neighbouring Au)", "isotope": "197Au", "quadrupole_coupling_size_MHz": 27.0, "highest_NQR_line_MHz": 13.5}}}, "structure": {"cell": {"a": 3.594, "c": 7.253}, "sites": [["Ca", "1a", 0, 0, 0], ["Y", "1b", 0, 0, 0.5], ["Au", "2h", 0.5, 0.5, 0.2706]], "relaxed_in": "r²SCAN", "starting_structure": "a calculated one from the Alexandria database"}, "ground_state": {"method": "r²SCAN", "program": "dft", "energy_above_hull_meV_per_atom": 31, "magnetic_order": "none"}, "notes_on_the_results": {"notes": ["At Au, a coarser mesh of k-points changes the gradient by 8%.", "By Löwdin's projections in the DFT code, Au's d orbitals hold 9.64 electrons, and dxy + dx²−y² − (dxz + dyz)/2 − dz² is −0.01, with z along the axis of Vzz. These counts move charge from anions to cations, so they compare only between sites with like neighbours, and to about 0.03 electron. A positive imbalance makes Vzz more positive, but uneven p orbitals, which aren't counted, often outweigh it.", "The gradient at Au is less sure than the known error says. Those of linear gold(I) were 11 to 38% too small, and those of square-planar gold(III) up to 1.9 mm/s off, most of all where the measured one is near zero.", "At Ca and Y, a coarser mesh of k-points may change the gradient by up to a quarter, or by 0.04 × 10²¹ V/m² where it is small.", "The remaining notes are on the crystal's structure and ground state.", "Learned potentials relaxed some other structures of this formula and put them higher, and DFT didn't calculate them, so one may still be lower.", "Spin–orbit coupling takes the ground state's density of states at the Fermi level from 0.65 to 0.51 per eV per atom."]}, "run_times": {"this_property": ["r²SCAN single point with electric field gradients (4 atoms, 10,648 k-points): 37 s on 4 vCPUs (AMD EPYC).", "r²SCAN single point with electric field gradients on a coarser k-mesh as a check (4 atoms, 4,096 k-points): 70 s on 4 vCPUs (Intel Xeon).", "r²SCAN single point (4 atoms, 2,250 k-points): 19 s on 4 vCPUs (AMD EPYC).", "Together these used 8.4 vCPU-minutes."]}}